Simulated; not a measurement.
{"formula": "CuZn3Se4", "space_group": "P-43m", "property": "magnetic ground state among collinear orders", "method": {"name": "r²SCAN", "program": "dft", "known_error": "On metals with no moment on V to Ni or in an f shell in our tests, it told rightly whether a magnet has a net moment or is an antiferromagnet in 4 of 7, gave moments to 7 of 18 that have no magnetic order, and made weak magnets' moments several times too large. Its competing phases and elements may have used any of our builds. Put on one zero, their energies agreed within 0.13 meV per atom in nine of ten, but about one magnetic run in fifty ended in another state."}, "notes": ["The moments are spins alone, and a site's is that within a sphere whose radius is about 0.4 of its atom's shortest bond."], "caution": "Some of these results are doubtful; see the notes after them.", "structure": {"cell": {"a": 5.61}, "sites": [["Cu", "1a", 0, 0, 0], ["Zn", "3c", 0, 0.5, 0.5], ["Se", "4e", 0.2462, 0.2462, 0.2462]], "relaxed_in": "r²SCAN", "starting_structure": "a calculated one from the Alexandria database"}, "values": {"magnetic_order": "antiferromagnetic", "kind_of_order_is_decided_in_this_method": false, "net_moment_μB_per_formula_unit": 0.0, "site_moments_μB": {"Cu": [0.11, -0.11]}, "list_of_orders": [{"order": "the ground state's order (spins opposed in all of the Cu–Cu pairs at 5.61 Å)", "energy_meV_per_magnetic_atom": -5.0}, {"order": "no moments", "energy_meV_per_magnetic_atom": 0}]}, "ground_state": {"method": "r²SCAN", "program": "dft", "energy_above_hull_meV_per_atom": 49}, "notes_on_the_results": {"notes": ["By their coarse meshes of k-points, the list's energies can be several meV off.", "The magnetic order is undecided, since the lowest states are too close to rank with confidence. The values are for one of them. Spins are opposed in all of the Cu–Cu pairs at 5.61 Å and in none at 7.93 Å. The spins form alternating (111) layers, 3.2 Å apart. Only some starts reach its moments, and DFT often gives such a metal moments that the real one lacks, so this one's may not be real.", "This is the lowest state found from six collinear starts. The list's distances and energies, per Cu, are from rougher runs with fewer k-points, on the structure relaxed from parallel spins. With the full k-points, and relaxed only where that promised a gain, this state lies 0.9 meV per Cu below the state without moments. Relaxing this order promised next to no gain, so its structure is the one to which the parallel start relaxed."]}}